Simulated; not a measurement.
{"formula": "Bi2MgPdO6", "space_group": "P2_1/c", "property": "infrared spectrum", "method": {"name": "r²SCAN, from the harmonic vibrations at Γ and the Born charges", "program": "dft", "known_error": "In our tests of r²SCAN on 200 measured infrared and Raman lines of 41 crystals, half of the frequencies were within 1.6% and nine in ten within 7%, soft ones worst, but no intensity was compared with a measurement."}, "notes": ["By symmetry, the optical modes are 12Ag + 12Bg, seen in Raman spectra alone; and 17Au + 16Bu, seen in infrared spectra alone.", "Only a few kinds of bond are examined in naming a mode's motion, so it may also stretch others.", "The lines are at their harmonic, transverse frequencies. Stability away from Γ wasn't calculated. Intensities are areas, averaged over directions and for a mole of the formula as it's written. A relative one has the largest as 100, and is null where symmetry forbids the line. Brackets give the direction of the field that is absorbed. Only the main shares of the kinetic energy are given.", "The values leave out spin–orbit coupling.", "The remaining notes are on the crystal's structure and ground state.", "In our tests on compounds of Rh, Ir, Pd, Pt or Au with oxygen or a halogen, the gap in r²SCAN was typically 30 to 50% narrower than HSE06's, which may itself be too wide."], "caution": "Some of these results are doubtful; see the notes after them.", "structure": {"cell": {"a": 5.467, "b": 5.778, "c": 9.489, "beta": 124.11}, "sites": [["Bi", "4e", 0.2367, 0.0657, 0.7298], ["Mg", "2a", 0, 0, 0], ["Pd", "2d", 0.5, 0, 0.5], ["O", "4e", 0.1633, 0.0389, 0.2562], ["O", "4e", 0.2103, 0.6817, 0.0243], ["O", "4e", 0.3505, 0.223, 0.0604]], "relaxed_in": "r²SCAN", "starting_structure": "a calculated one from the Alexandria database"}, "values": {"infrared_active_lines": 33, "strongest_line_cm-1": 321, "its_intensity_km_per_mol": 902, "total_intensity_km_per_mol": 8822, "highest_polar_longitudinal_frequency_cm-1": 619, "lines": [{"frequency_cm-1": 65, "symmetry": "Au (∥ b)", "relative_intensity": 0, "raman_active": false, "kinetic_energy": "Bi 96%"}, {"frequency_cm-1": 73, "symmetry": "Ag", "relative_intensity": null, "raman_active": true, "kinetic_energy": "Bi 98%"}, {"frequency_cm-1": 76, "symmetry": "Bg", "relative_intensity": null, "raman_active": true, "kinetic_energy": "Bi 99%"}, {"frequency_cm-1": 84, "symmetry": "Au (∥ b)", "relative_intensity": 0, "raman_active": false, "kinetic_energy": "Bi 81%"}, {"frequency_cm-1": 95, "symmetry": "Ag", "relative_intensity": null, "raman_active": true, "kinetic_energy": "Bi 92%"}, {"frequency_cm-1": 100, "symmetry": "Bu (⊥ b)", "relative_intensity": 7, "raman_active": false, "kinetic_energy": "Bi 91%"}, {"frequency_cm-1": 112, "symmetry": "Ag", "relative_intensity": null, "raman_active": true, "kinetic_energy": "Bi 98%"}, {"frequency_cm-1": 115, "symmetry": "Bg", "relative_intensity": null, "raman_active": true, "kinetic_energy": "Bi 96%"}, {"frequency_cm-1": 123, "symmetry": "Au (∥ b)", "relative_intensity": 69, "raman_active": false, "kinetic_energy": "Pd 41%, Bi 29%, O 28%"}, {"frequency_cm-1": 123, "symmetry": "Bu (⊥ b)", "relative_intensity": 59, "raman_active": false, "kinetic_energy": "Pd 34%, Bi 30%, O 30%"}, {"frequency_cm-1": 136, "symmetry": "Bu (⊥ b)", "relative_intensity": 99, "raman_active": false, "kinetic_energy": "Bi 33%, O 32%, Pd 29%"}, {"frequency_cm-1": 139, "symmetry": "Bg", "relative_intensity": null, "raman_active": true, "kinetic_energy": "Bi 90%"}, {"frequency_cm-1": 166, "symmetry": "Bu (⊥ b)", "relative_intensity": 11, "raman_active": false, "kinetic_energy": "Pd 60%, O 29%"}, {"frequency_cm-1": 168, "symmetry": "Au (∥ b)", "relative_intensity": 1, "raman_active": false, "kinetic_energy": "Pd 35%, O 31%, Mg 20%"}, {"frequency_cm-1": 205, "symmetry": "Au (∥ b)", "relative_intensity": 0, "raman_active": false, "kinetic_energy": "Pd 77%, O 17%"}, {"frequency_cm-1": 216, "symmetry": "Ag", "relative_intensity": null, "raman_active": true, "kinetic_energy": "O 92%"}, {"frequency_cm-1": 259, "symmetry": "Bg", "relative_intensity": null, "raman_active": true, "kinetic_energy": "O 93%"}, {"frequency_cm-1": 263, "symmetry": "Bg", "relative_intensity": null, "raman_active": true, "kinetic_energy": "O 97%"}, {"frequency_cm-1": 266, "symmetry": "Au (∥ b)", "relative_intensity": 11, "raman_active": false, "kinetic_energy": "Mg 62%, O 32%"}, {"frequency_cm-1": 271, "symmetry": "Ag", "relative_intensity": null, "raman_active": true, "kinetic_energy": "O 97%"}, {"frequency_cm-1": 274, "symmetry": "Bu (⊥ b)", "relative_intensity": 21, "raman_active": false, "kinetic_energy": "Mg 59%, O 37%"}, {"frequency_cm-1": 281, "symmetry": "Au (∥ b)", "relative_intensity": 3, "raman_active": false, "kinetic_energy": "Mg 64%, O 25%"}, {"frequency_cm-1": 286, "symmetry": "Ag", "relative_intensity": null, "raman_active": true, "kinetic_energy": "O 99%"}, {"frequency_cm-1": 287, "symmetry": "Bu (⊥ b)", "relative_intensity": 57, "raman_active": false, "kinetic_energy": "Mg 73%, O 20%"}, {"frequency_cm-1": 299, "symmetry": "Ag", "relative_intensity": null, "raman_active": true, "kinetic_energy": "O 100%"}, {"frequency_cm-1": 306, "symmetry": "Bu (⊥ b)", "relative_intensity": 7, "raman_active": false, "kinetic_energy": "O 46%, Mg 33%, Pd 21%"}, {"frequency_cm-1": 309, "symmetry": "Bg", "relative_intensity": null, "raman_active": true, "kinetic_energy": "O 99%"}, {"frequency_cm-1": 312, "symmetry": "Au (∥ b)", "relative_intensity": 3, "raman_active": false, "kinetic_energy": "O 83%, Mg 15%"}, {"frequency_cm-1": 321, "symmetry": "Bu (⊥ b)", "relative_intensity": 100, "raman_active": false, "kinetic_energy": "O 73%"}, {"frequency_cm-1": 323, "symmetry": "Au (∥ b)", "relative_intensity": 48, "raman_active": false, "kinetic_energy": "O 62%, Mg 27%"}, {"frequency_cm-1": 335, "symmetry": "Bg", "relative_intensity": null, "raman_active": true, "kinetic_energy": "O 99%"}, {"frequency_cm-1": 338, "symmetry": "Bu (⊥ b)", "relative_intensity": 20, "raman_active": false, "kinetic_energy": "O 84%"}, {"frequency_cm-1": 348, "symmetry": "Au (∥ b)", "relative_intensity": 48, "raman_active": false, "kinetic_energy": "O 65%, Mg 29%"}, {"frequency_cm-1": 350, "symmetry": "Au (∥ b)", "relative_intensity": 2, "raman_active": false, "kinetic_energy": "O 45%, Mg 37%, Pd 17%"}, {"frequency_cm-1": 353, "symmetry": "Ag", "relative_intensity": null, "raman_active": true, "kinetic_energy": "O 100%"}, {"frequency_cm-1": 355, "symmetry": "Bg", "relative_intensity": null, "raman_active": true, "kinetic_energy": "O 99%"}, {"frequency_cm-1": 365, "symmetry": "Bu (⊥ b)", "relative_intensity": 3, "raman_active": false, "kinetic_energy": "Mg 72%, O 18%", "motion": "stretches Mg–O"}, {"frequency_cm-1": 373, "symmetry": "Au (∥ b)", "relative_intensity": 37, "raman_active": false, "kinetic_energy": "O 76%"}, {"frequency_cm-1": 377, "symmetry": "Bu (⊥ b)", "relative_intensity": 59, "raman_active": false, "kinetic_energy": "O 71%, Pd 24%"}, {"frequency_cm-1": 399, "symmetry": "Ag", "relative_intensity": null, "raman_active": true, "kinetic_energy": "O 100%"}, {"frequency_cm-1": 399, "symmetry": "Au (∥ b)", "relative_intensity": 3, "raman_active": false, "kinetic_energy": "O 83%"}, {"frequency_cm-1": 409, "symmetry": "Bu (⊥ b)", "relative_intensity": 52, "raman_active": false, "kinetic_energy": "O 75%"}, {"frequency_cm-1": 450, "symmetry": "Au (∥ b)", "relative_intensity": 2, "raman_active": false, "kinetic_energy": "O 79%, Mg 18%", "motion": "stretches Mg–O"}, {"frequency_cm-1": 461, "symmetry": "Bu (⊥ b)", "relative_intensity": 26, "raman_active": false, "kinetic_energy": "O 95%"}, {"frequency_cm-1": 469, "symmetry": "Bg", "relative_intensity": null, "raman_active": true, "kinetic_energy": "O 99%"}, {"frequency_cm-1": 517, "symmetry": "Bu (⊥ b)", "relative_intensity": 41, "raman_active": false, "kinetic_energy": "O 84%, Pd 15%", "motion": "stretches Pd–O"}, {"frequency_cm-1": 520, "symmetry": "Au (∥ b)", "relative_intensity": 42, "raman_active": false, "kinetic_energy": "O 82%, Pd 17%", "motion": "stretches Pd–O"}, {"frequency_cm-1": 529, "symmetry": "Bg", "relative_intensity": null, "raman_active": true, "kinetic_energy": "O 100%", "motion": "stretches Pd–O"}, {"frequency_cm-1": 529, "symmetry": "Ag", "relative_intensity": null, "raman_active": true, "kinetic_energy": "O 100%", "motion": "stretches Pd–O"}, {"frequency_cm-1": 544, "symmetry": "Bu (⊥ b)", "relative_intensity": 77, "raman_active": false, "kinetic_energy": "O 85%", "motion": "stretches Pd–O"}, {"frequency_cm-1": 547, "symmetry": "Ag", "relative_intensity": null, "raman_active": true, "kinetic_energy": "O 100%", "motion": "stretches Pd–O"}, {"frequency_cm-1": 551, "symmetry": "Au (∥ b)", "relative_intensity": 27, "raman_active": false, "kinetic_energy": "O 84%, Pd 16%", "motion": "stretches Pd–O"}, {"frequency_cm-1": 570, "symmetry": "Bg", "relative_intensity": null, "raman_active": true, "kinetic_energy": "O 100%", "motion": "stretches Pd–O"}, {"frequency_cm-1": 572, "symmetry": "Bu (⊥ b)", "relative_intensity": 34, "raman_active": false, "kinetic_energy": "O 85%", "motion": "stretches Pd–O and Mg–O"}, {"frequency_cm-1": 590, "symmetry": "Au (∥ b)", "relative_intensity": 7, "raman_active": false, "kinetic_energy": "O 84%, Pd 15%", "motion": "stretches Pd–O"}, {"frequency_cm-1": 604, "symmetry": "Bg", "relative_intensity": null, "raman_active": true, "kinetic_energy": "O 100%", "motion": "stretches Pd–O and Mg–O"}, {"frequency_cm-1": 606, "symmetry": "Ag", "relative_intensity": null, "raman_active": true, "kinetic_energy": "O 100%", "motion": "stretches Pd–O and Mg–O"}]}, "ground_state": {"method": "r²SCAN", "program": "dft", "energy_above_hull_meV_per_atom": 23, "magnetic_order": "none"}, "notes_on_the_results": {"notes": ["The second strongest line, at 136 cm⁻¹, is 99% as strong as the strongest, so a small error could make them change places.", "The Born charges, as means over directions and each element's atoms, are 4.85 for Bi, 2.63 for Mg, 2.44 for Pd and −2.46 for O. A line's dipole needn't follow from the mean Born charges, since their principal values run from 1.51 to 3.27 for Pd and from −3.26 to −1.37 for O."]}, "run_times": {"this_property": ["r²SCAN DFPT Γ-point phonons, permittivity and Born charges with their ground state (20 atoms, 96 k-points, further k-points of its own for the field's response): 1.7 min on 16 vCPUs (AMD EPYC)."]}}